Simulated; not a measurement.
{"formula": "Rb3Mn2Cl7", "space_group": "I4/mmm", "property": "surface energy and band edges", "of": {"face": "(0 0 1)", "termination": "Cl, with Rb at 0.33 Å beneath it as cut"}, "method": {"name": "r²SCAN+U+rVV10 (U = 1.7 eV on Mn) on a slab, with HSE06 for the band edges that are marked so", "program": "dft", "known_error": "Magnets with a gap are untested, and on ten faces of other crystals ionisation energies were on average 0.8 eV too low in r²SCAN and 0.4 eV off in HSE06, and up to 1.7 and 1.1 too low. No slab in those tests had a U."}, "notes": ["The slab was started in the crystal's magnetic order, and no other was tried at the face.", "The moments are sizes, for each element's outermost atoms, however deep those lie. Each is within a sphere whose radius is about 0.4 of its atom's shortest bond, so a change in that bond at the face changes the value by that alone.", "The cut breaks 7.9 Rb–Cl (3.23 Å) bonds per nm², for the two new faces together.", "With a U, the d or f electrons at a face may have several states, and no other was sought.", "The slab is bare and stoichiometric. A learned potential (PET-OMat) chose its cut and starting positions, from which r²SCAN+U+rVV10 relaxed it, with its middle held. A reconstruction may have been missed.", "The remaining notes are on the crystal's structure and ground state.", "In our tests on five chlorides and bromides, the gap in r²SCAN with a U was up to 1.5 eV too narrow.", "r²SCAN+U+rVV10 can choose the wrong magnetic order, or give one to a crystal that really has none."], "caution": "The crystal's structure or ground state is in some doubt; see the notes after the results.", "values": {"surface_energy_J_per_m2": 0.17, "ionisation_energy_eV": 5.78, "electron_affinity_eV": 1.06, "ionisation_energy_hse06_eV": 6.28, "electron_affinity_hse06_eV": 0.83, "gap_at_face_eV": 4.72, "tensile_surface_stress_averaged_over_directions_N_per_m": 0.0, "outer_atoms_move_out_from_slab_middle_A": {"Cl": -0.02}, "moment_within_spheres_of_topmost_atoms_μB": {"Mn": 4.43}, "their_moment_within_spheres_in_the_crystal_μB": {"Mn": 4.44}}, "structure": {"cell": {"a": 5.03, "c": 26.048}, "sites": [["Rb", "2a", 0, 0, 0], ["Rb", "4e", 0, 0, 0.1815], ["Mn", "4e", 0, 0, 0.4015], ["Cl", "2b", 0, 0, 0.5], ["Cl", "4e", 0, 0, 0.3057], ["Cl", "8g", 0, 0.5, 0.0947]], "relaxed_in": "r²SCAN+U+rVV10 (U = 1.7 eV on Mn)", "starting_structure": "a calculated one from the Materials Project", "slab": {"atoms": 48, "thickness_A": 26.0, "surface_cell": {"a": 7.11, "b": 7.11, "gamma": 90.0}}}, "ground_state": {"method": "r²SCAN+U+rVV10", "program": "dft", "energy_above_hull_meV_per_atom": 0, "magnetic_order": "antiferromagnetic"}, "notes_on_the_results": {"notes": ["The remaining notes are on the crystal's structure and ground state.", "Learned potentials relaxed some other structures of this formula and put them higher, and DFT didn't calculate them, so one may still be lower."]}, "run_times": {"this_property": ["The learned potential PET-OMat, first guess at the structure, which DFT may not use (24 atoms): 11 s on 4 vCPUs (AMD EPYC).", "The learned potential PET-OMat, screening and relaxations of candidate slabs, 4 runs: from 3.1 min (at most 96 atoms, 1 face) to 6.8 min (at most 200 atoms, 3 faces) on 16 vCPUs, summing to 19 min.", "r²SCAN+U+rVV10 relaxation in a fixed cell, 2 runs (spin-polarised, cell with vacuum): 20 s (24 atoms, 9 k-points, 5 steps) and 1.9 min (48 atoms, 6 k-points, 7 steps) on 16 vCPUs (AMD EPYC).", "r²SCAN+U+rVV10 single point, 4 runs (24 atoms, spin-polarised): from 22 s (24 k-points) to 40 s (20 k-points) on 4 vCPUs (Intel Xeon), summing to 2.0 min.", "r²SCAN+U+rVV10 single point (48 atoms, 6 k-points, spin-polarised, cell with vacuum): 4 s on one H100 GPU.", "r²SCAN+U+rVV10 relaxation in a fixed cell, 8 runs (spin-polarised, cell with vacuum): from 76 s (48 atoms, 9 k-points, 2 steps) to 6.5 min (120 atoms, 4 k-points, 6 steps) on 16 vCPUs (Intel Xeon), summing to 26 min.", "r²SCAN+U+rVV10 single point, 12 runs (spin-polarised, cell with vacuum): from 22 s (72 atoms, 2 k-points) to 3.4 min (120 atoms, 4 k-points) on 16 vCPUs, summing to 18 min.", "r²SCAN+U+rVV10 single point (24 atoms, 4 k-points, spin-polarised, cell with vacuum): 33 s on 4 vCPUs (Intel Xeon).", "r²SCAN+U+rVV10 single point with band energies, 6 runs (spin-polarised): from 9 s (24 atoms, 15 k-points, bands at 1 k-point) to 7.2 min (120 atoms, 4 k-points, bands at 14 k-points, cell with vacuum) on 16 vCPUs, summing to 20 min.", "HSE06 single point with band energies (24 atoms, 15 k-points, bands at 4 k-points, spin-polarised): 58 s on 32 vCPUs (Intel Xeon).", "HSE06 single point, 5 runs (spin-polarised, cell with vacuum): from 83 s (24 atoms, 4 k-points) to 8.1 min (72 atoms, 2 k-points) on 16 vCPUs, summing to 20 min.", "Together these used 29 vCPU-hours and 4 s of an H100.", "These runs were for 5 cuts of its faces together."]}}